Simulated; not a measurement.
{"formula": "BaMg2Sb2", "space_group": "I4/mmm", "property": "lattice thermal conductivity", "of": {"temperature_K": 600}, "method": {"name": "the phonons' Boltzmann equation with three-phonon, four-phonon and isotope scattering, and wave-like tunnelling between branches, on forces from r²SCAN+rVV10", "program": "The DFT code, phono3py 4.13 and FourPhonon 1.3, with our own scripts for the force constants", "known_error": "In our test of r²SCAN near 300 K on 7 crystals with such strongly damped phonons, it was typically a factor of 1.4 from the measured value, and mostly too low."}, "notes": ["The crystal is taken as perfectly ordered, and any mixing of its elements on one kind of site, as in a solid solution, would usually lower the conductivity, and greatly if their masses differ widely.", "The conductivity is a mean over directions, for the perfect lattice as it is at 0 K, whether or not that survives to this temperature.", "The force constants were fitted to the forces in 102 randomly displaced supercells, with Born charges found by perturbation theory with r²SCAN.", "The strongest bonds set the cubic forces' share, which says little of a loosely held atom.", "The carriers' medians are weighted by the heat that each mode carries, and that of the free path needn't be the product of the other two. These medians follow whichever modes still carry the heat, so more scattering can raise them.", "The carriers' speed along a direction is only its part that way, and the figures that name no direction are of the mean.", "Branches are counted from the lowest at each wavevector.", "The phonons' mesh has 2,890 wavevectors, and a listed mode's share of the heat is that of all its equivalent wavevectors together. The modes nearest Γ also stand for the longer waves that the mesh misses, so their shares, and those of the lowest frequencies, depend on the mesh. The four-phonon rates are sampled at random, so the lifetime and share of a mode that is scattered mostly that way can be far off.", "Tunnelling between branches is in the conductivity, and is left out of the shares of the heat and of the medians.", "Wavevectors q are in the reciprocal axes of the conventional cell.", "The values leave out spin–orbit coupling.", "The remaining notes are on the crystal's structure and ground state.", "Without spin–orbit coupling, a narrow gap in r²SCAN+rVV10 of a compound of Sb, Te, Hg or Tl can be too wide as well as too narrow."], "caution": "Some of these results are doubtful; see the notes after them.", "structure": {"cell": {"a": 4.55, "c": 14.722}, "sites": [["Ba", "2a", 0, 0, 0], ["Mg", "4d", 0, 0.5, 0.25], ["Sb", "4e", 0, 0, 0.3685]], "relaxed_in": "r²SCAN+rVV10", "starting_structure": "a calculated one from the Open Quantum Materials Database"}, "values": {"conductivity_W_per_m_K": 1.1, "conductivity_by_axis_W_per_m_K": {"a": 1.3, "b": 1.3, "c": 0.64}, "isotopically_pure_conductivity_W_per_m_K": 1.1, "conductivity_in_100_nm_grains_W_per_m_K": 0.94, "conductivity_by_axis_within_one_100_nm_grain_W_per_m_K": {"a": 1.2, "b": 1.2, "c": 0.5}, "frequency_below_which_heat_is_carried_in_100_nm_grains_cm-1": {"50%": 65, "90%": 253}, "percent_of_heat_by_the_lowest_three_branches_in_100_nm_grains": 45, "lattice_thermal_diffusivity_mm2_per_s": 0.82, "isochoric_heat_capacity_MJ_per_m3_K": 1.34, "heat_carriers": {"median_free_path_nm": 2.8, "median_speed_km_per_s": 1.9, "median_lifetime_ps": 1.9, "percent_of_heat_capacity_that_carries_half_the_heat": 5.4}, "heat_carriers_along_the_best_direction": {"median_speed_km_per_s": 1.4, "median_lifetime_ps": 1.5, "percent_of_heat_capacity_that_carries_half_the_heat": 5.0}, "heat_carriers_along_the_worst_direction": {"median_speed_km_per_s": 1.5, "median_lifetime_ps": 4.6, "percent_of_heat_capacity_that_carries_half_the_heat": 0.35}, "frequency_below_which_heat_is_carried_cm-1": {"50%": 55, "90%": 249}, "percent_of_heat_by_frequency_cm-1": {"0 to 50": 45, "50 to 100": 22, "100 to 150": 2, "150 to 200": 3, "200 to 250": 17, "250 to 300": 10}, "percent_of_heat_by_branch": {"1": 7, "2": 23, "3": 22, "4": 4, "5": 5, "6": 5, "7 to 15": 35}, "modes_that_carry_the_most_heat": [{"branch": 3, "at": "q = (1/17, 0, 0)", "equivalent_wavevectors": 4, "frequency_cm-1": 18, "speed_km_per_s": 4.1, "lifetime_ps": 45, "percent_of_heat": 5.3}, {"branch": 2, "at": "q = (1/17, 0, 1/5)", "equivalent_wavevectors": 8, "frequency_cm-1": 14, "speed_km_per_s": 2.2, "lifetime_ps": 57, "percent_of_heat": 3.4}, {"branch": 3, "at": "q = (0, 0, 1/5)", "equivalent_wavevectors": 2, "frequency_cm-1": 17, "speed_km_per_s": 3.6, "lifetime_ps": 57, "percent_of_heat": 2.8}, {"branch": 2, "at": "q = (1/17, 1/17, 0)", "equivalent_wavevectors": 4, "frequency_cm-1": 17, "speed_km_per_s": 2.6, "lifetime_ps": 50, "percent_of_heat": 2.1}, {"branch": 3, "at": "q = (2/17, 0, 0)", "equivalent_wavevectors": 4, "frequency_cm-1": 35, "speed_km_per_s": 3.8, "lifetime_ps": 14, "percent_of_heat": 1.0}, {"branch": 3, "at": "q = (1/17, 1/17, 0)", "equivalent_wavevectors": 4, "frequency_cm-1": 23, "speed_km_per_s": 3.6, "lifetime_ps": 12, "percent_of_heat": 1.0}, {"branch": 3, "at": "q = (2/17, 1/17, 1/5)", "equivalent_wavevectors": 16, "frequency_cm-1": 38, "speed_km_per_s": 3.4, "lifetime_ps": 4.5, "percent_of_heat": 0.9}, {"branch": 3, "at": "q = (2/17, 0, 1/5)", "equivalent_wavevectors": 8, "frequency_cm-1": 37, "speed_km_per_s": 3.6, "lifetime_ps": 7.3, "percent_of_heat": 0.9}], "heat_capacity_weighted_anharmonic_linewidth_percent_of_frequency": 4.9, "cubic_forces_at_classical_thermal_displacements_percent_of_harmonic": 29, "four_phonon_percent_of_heat_carrying_phonons_scattering": 26, "tunnelling_percent_of_conductivity": 9}, "ground_state": {"method": "r²SCAN+rVV10", "program": "dft", "energy_above_hull_meV_per_atom": 37, "magnetic_order": "none"}, "notes_on_the_results": {"notes": ["The conductivity would be 38% higher without four-phonon scattering, and 3% lower in the relaxation-time approximation.", "Our own correction for the longest sound waves, which phono3py's mesh samples poorly, gives 7% of the conductivity.", "The grains' walls are taken to scatter every phonon. The conductivity in grains includes 0.10 W/(m K) of tunnelling, which was calculated again with the walls' scattering added to the modes' widths. The values by axis within one grain include tunnelling.", "Tunnelling isn't calculated again for the mean values without four-phonon scattering and with one isotope of each element, but is held at 0.10 W/(m K).", "By the fitted force constants, the lowest optical mode at Γ is 55 cm⁻¹, moving the atoms mostly perpendicular to c, with 68% of its kinetic energy on Ba and 26% on Sb; and the lowest mode of the waves that double the cell, at the zone-boundary point q = (0, 0, 1), is 28 cm⁻¹, moving the atoms mostly perpendicular to c, with 83% of its kinetic energy on Sb and 17% on Mg. Under 40 cm⁻¹ the fit can be off by tens of cm⁻¹, and can hide a weak instability. A mode can be low because its atoms are heavy, so these shares needn't show which atom is held most loosely.", "At 600 K its phonons are strongly damped. Heat then also shifts their frequencies, which is left out, and can change the value by a third or more.", "A separate calculation of its harmonic spectrum, by frozen waves, found no imaginary mode at its own wavevectors.", "The remaining notes are on the crystal's structure and ground state.", "The crystal lies 37 meV per atom above another structure of this formula, a measured one (COD 7221202) in space group P-3m1."]}, "run_times": {"this_property": ["Drawing of randomly displaced supercells: 1 s on 4 vCPUs (Intel Xeon).", "r²SCAN+rVV10 single point, 52 runs: from 3 s (20 atoms, 16 k-points) to 36 s (30 atoms, 3×3×3 k-mesh) on 16 vCPUs, summing to 11 min.", "r²SCAN+rVV10 single point, 54 runs: from 15 s (20 atoms, 2×2×2 k-mesh) to 28 s (25 atoms, 2×2×2 k-mesh) on 4 vCPUs (Intel Xeon), summing to 19 min.", "r²SCAN DFPT permittivity and Born charges with their ground state (5 atoms, 147 k-points, 1,176-point k-mesh for the density and further k-points of its own for the field's response): 2.6 min on 4 vCPUs (Intel Xeon).", "phono3py and FourPhonon, phonon Boltzmann transport with three-phonon scattering and randomly sampled four-phonon processes, after a fit of force constants to given forces (5 atoms, 2,890 three-phonon q-points): 2.5 min on 16 vCPUs (Intel Xeon).", "Together these used 4.9 vCPU-hours."]}}